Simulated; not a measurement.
{"formula": "LaRhN3", "space_group": "Cmmm", "property": "orbital make-up of the electronic states", "method": {"name": "r²SCAN, with Löwdin's projections of the states", "program": "our DFT code", "known_error": "In our tests on 61 crystals, our DFT code and VASP agreed within 0.05 eV on a centre and 1 point on a share nine times in ten, but another choice of orbitals often changes a share by 10 to 60% of itself, and typically moves a centre by 0.1 eV, or by 0.3 for an early metal's d and 0.7 for a metal's p."}, "notes": ["Our DFT code projects the states on free atoms' orbitals, made orthogonal by Löwdin's method, and our own script averages over energy, so counts and shares are approximate.", "A shell's centre is the mean energy of the middle 80% of its filled states, over all its element's atoms, and its marks are the means around their 10% and 90% points. Its count includes its share of the bonds, so a formally empty shell has one too.", "What a shell has below the lowest energy that is counted, as in the 2s bands of N, O and F, is left out, so its count can be short.", "Energies are from the Fermi level, and states are counted down to −12 eV. A shell may have gaps between its marks, so its centre is a mean and needn't be a level. Weight in a distant band can pull a mark far out, and the centre too.", "Densities of states are of both spins, and are converged to about 5%, except beside narrow peaks and in dips. Those at the Fermi level are averaged over about 0.1 eV, so beside a steep edge they take in its tail.", "The rest of the states lies in shells that aren't named, such as most elements' outer s, or in no orbital, as between the atoms. Most metals' empty p shells aren't projected on, so their neighbours' counts and shares take in part of that weight.", "The d shell of La is wide enough to take in part of the neighbours' states, so its weight in the filled states and at the Fermi level can be too high.", "The f shell of La is empty in the free atom, so its count is mixed in from other states, and its weight in the filled states and at the Fermi level depends much on the projection."], "values": {"filled_shells": {"La 5d": {"electrons_per_atom": 1.5, "centre_eV": -3.01, "lower_mark_eV": -6.7, "upper_mark_eV": -0.8}, "La 4f": {"electrons_per_atom": 0.2, "centre_eV": -2.12, "lower_mark_eV": -5.2, "upper_mark_eV": -0.5}, "Rh 4d": {"electrons_per_atom": 7.7, "centre_eV": -2.59, "lower_mark_eV": -5.8, "upper_mark_eV": -0.7}, "N 2p": {"electrons_per_atom": 3.5, "centre_eV": -5.23, "lower_mark_eV": -8.5, "upper_mark_eV": -1.1}}, "states_at_the_fermi_level_per_eV_per_atom": 0.19, "mean_states_per_eV_per_atom_in_ranges_from_the_fermi_level": {"−1.5 to 0 eV": 0.58, "−0.3 to 0 eV": 0.21, "0 to 0.3 eV": 0.19, "0 to 1.5 eV": 0.29}, "shares_at_the_fermi_level_percent": {"N 2p": 43, "Rh 4d": 37, "La 5d": 10, "La 4f": 3, "the rest": 7}, "states_at_the_fermi_level_per_eV_per_atom_of_its_element": {"La 5d": 0.093, "La 4f": 0.027, "Rh 4d": 0.35, "N 2p": 0.14}}, "structure": {"cell": {"a": 5.71, "b": 14.126, "c": 3.478}, "sites": [["La", "4i", 0, 0.1659, 0], ["Rh", "4j", 0, 0.3569, 0.5], ["N", "4f", 0.25, 0.25, 0.5], ["N", "8q", 0.2375, 0.4576, 0.5]], "relaxed_in": "r²SCAN", "starting_structure": "a calculated one from the Alexandria database"}, "ground_state": {"method": "r²SCAN", "program": "our DFT code", "energy_above_hull_meV_per_atom": 51, "magnetic_order": "none"}, "notes_on_the_results": {"notes": ["Within 1.5 eV of the Fermi level the density of states, per eV and atom and averaged over about 0.1 eV, is highest (0.85) at −1.10 eV. It stays above half of that from −2.18 to −0.33 eV, which reaches beyond those 1.5 eV. Within 1.5 eV of the Fermi level it is lowest (0.072) at +0.95 eV."]}, "run_times": {"this_property": ["Our DFT code, r²SCAN single point with density of states (10 atoms, 490 k-points, 3,211-point k-mesh for the density of states): 40 s on 16 vCPUs (Intel Xeon)."]}}